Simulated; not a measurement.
{"step": "CH3CH(CH)CH3* → CH3CH(C)CH3* + H*", "face": "CoAl(110)", "about": "Part of a network of reactions for the thermal atomic layer deposition of CoAl on itself. The slab was cut from the crystal at rev-vdW-DF2's lattice (a = 2.839 Å), and is 6.2 Å thick, with its lowest 50% of atoms held and Al and Co outermost. It's the face that NiAl and RhAl have lowest in rev-vdW-DF2, and its surface energy is 5% above that of CoAl's own lowest, (210), at the middle of the film's range of chemical potentials. In rev-vdW-DF2's tests of this slab with Cl, CO and an adatom, a finer k-mesh than the energies' moved an energy of adsorption by up to 0.02 eV (0.8%), a wider cell (where the site was the same) by 0.006 eV (0.3%), and more held layers by 0.04 eV (1.9%), where the percentages are of those energies' mean size. The clean slab has no moment in rev-vdW-DF2, but r²SCAN+rVV10 has a magnetic state that is 41 meV an atom lower, which isn't used.", "method": "Plane-wave PAW DFT in our DFT code. rev-vdW-DF2 made the structures and vibrations, from starts that learned potentials proposed, and r²SCAN+rVV10, optB88-vdW and RPBE are single points on those structures. optB88-vdW is close kin to rev-vdW-DF2, so their agreement shows little, and RPBE has no dispersion, so it binds large fragments too weakly. A star marks what is adsorbed. Each fragment is alone in its cell on a clean face, where a film that grows is crowded and rough. Energies are electronic, with no zero-point energy unless they say so. The slab is Al32Co32, with its lowest 32 atoms held, in a cell of 0.91 nm² by 25 Å, with a dipole correction. Its k-mesh is 2×2 shifted for structures and 3×3 shifted for energies, which are extrapolated from a Gaussian smearing of 0.2 eV. Each energy had a search for lower electronic states. rev-vdW-DF2's also tested for a magnet, and the other methods have spin only where it found one. Wavenumbers are with the slab held still, so by the reduced mass the stretch of a bond to one of its atoms is too low, by up to about half where that atom is much the lighter. Reactants and products are each at their lowest found, and apart, from runs that aren't among those timed here. Atoms count as bonded within 1.22 times the sum of their covalent radii plus 0.1 Å, and hollows of different stacking aren't told apart.", "search": "The learned potential PET-MAD began 18 scans and 40 guesses with the bonds half made, and refined the lowest, which it also tried at 24 other places. Another learned potential climbed from 32 copies of the lowest tops. DFT tried 1 of the lowest paths, and a lower one may exist. Moves between sites and conformers are taken to be faster than the step. One calculator jumped between all these structures, which is the likely cause of any warning on its trajectory's energy.", "known_errors": ["Against 15 barriers of small molecules on Ru, Rh, Ir and NiAl, derived from measurements (three are those of functionals that match molecular beams, one of them RPBE), the mean absolute error was 0.41 eV (46% of the mean size) in rev-vdW-DF2, 0.50 (55%) in r²SCAN+rVV10, 0.35 (39%) in optB88-vdW and 0.16 (18%) in RPBE. On average rev-vdW-DF2 put the 7 from the gas 0.56 eV (77%) too low, the 5 splittings on the surface 0.29 eV (31%) too low and the 3 recombinations 0.28 eV (22%) too high. In rev-vdW-DF2, 29 differences between them of over 0.2 eV (0.87 on average) were 58% off, and 86% had the right sign. So rev-vdW-DF2 missed our pass mark (0.2 eV and 25%, with differences under 50% off and 85% right in sign). RPBE met it. Trends between faces are barely tested. No measured case had a halogen, a precursor or a large ligand, or was on Mo or a silicide.", "A random 162 steps were searched again on PET-MAD alone, about three times as hard and from another seed. In rev-vdW-DF2 its top was over 0.1 eV lower (about 14% of a typical barrier) in 24, and that much higher in 11. Only 10 of the lower ones were converged saddles that lead to the products, and those were at most 0.5 eV lower.", "As a test of the program alone, VASP made r²SCAN+rVV10 single points on the same structures for 1099 steps of smaller fragments without spin. Its barriers differed from our DFT code's by a mean 0.004 eV (0.6% of their mean size), and by at most 0.03."], "outcome": "The top is a saddle that was converged on DFT's forces, with a negative curvature along its mode. DFT relaxations from its two sides gave the structures before and after it. Those could stop at 0.05 eV/Å, so either may be a shelf and no true minimum.", "top_above_the_reactants_eV": {"rev-vdW-DF2": 0.01, "r²SCAN+rVV10": 0.01, "optB88-vdW": 0.01, "RPBE": 0.02, "range": "0.01 eV, of values near zero (0.00 eV without RPBE)"}, "reaction_energy_eV": {"rev-vdW-DF2": -0.76, "r²SCAN+rVV10": -0.76, "optB88-vdW": -0.77, "RPBE": -0.73, "range": "0.04 eV, 5% of their mean size (0.01 eV without RPBE)", "signs": "agree"}, "rates": {"about": "By transition-state theory, at kT/h over the highest in free energy of the top and the two sides, with no tunnelling, diffusion or count of equivalent paths. Where two fragments meet, a constant is per site, and is to be multiplied by both coverages. The adsorbate's atoms vibrate harmonically on a rigid slab, with imaginary modes and those under 50 cm⁻¹ raised to that, which understates the entropy of what is loosely bound.", "°C": [200, 300, 400], "forward": {"rev-vdW-DF2_zero_point_change_to_the_top_eV": -0.05, "rev-vdW-DF2_prefactor_over_the_top_at_300_°C_per_s": "4.6e+12", "log10_rate_constant_per_s": {"rev-vdW-DF2": [13.0, 13.0, 13.0], "r²SCAN+rVV10": [13.0, 13.0, 13.0], "optB88-vdW": [13.0, 13.0, 13.0], "RPBE": [12.9, 12.9, 12.9], "range": [0.1, 0.1, 0.1], "range_without_RPBE": [0.0, 0.0, 0.0]}}, "backward": {"rev-vdW-DF2_zero_point_change_to_the_top_eV": 0.01, "rev-vdW-DF2_prefactor_over_the_top_at_300_°C_per_s": "6.0e+12", "log10_rate_constant_per_s": {"rev-vdW-DF2": [4.4, 5.9, 7.0], "r²SCAN+rVV10": [4.3, 5.9, 6.9], "optB88-vdW": [4.3, 5.8, 6.9], "RPBE": [4.6, 6.1, 7.1], "range": [0.3, 0.3, 0.2], "range_without_RPBE": [0.1, 0.1, 0.1]}}}, "in_rev-vdW-DF2": {"apart": {"CH3CH(CH)CH3*": "C to 2 Al and 2 Co; H to 1 Co", "CH3CH(C)CH3*": "C to 2 Al and 2 Co", "H*": "H to 2 Co"}, "along_the_path": {"before": {"eV_against_the_top_on_the_structures_mesh": 0.0, "parting_C1–H2_Å": 1.29, "bonded": "C to 2 Al and 2 Co; H to 1 Co"}, "top": {"eV_against_the_top_on_the_structures_mesh": 0.0, "parting_C1–H2_Å": 1.41, "bonded": "C to 2 Al and 2 Co; H to 1 Co"}, "after": {"eV_against_the_top_on_the_structures_mesh": -0.69, "parting_C1–H2_Å": 2.81, "bonded": "C to 2 Al and 2 Co; H to 2 Co"}}, "at_the_top": {"bonds_to_the_slab_Å": {"C1–Co(s)": [1.84, 1.89], "C1–Al(s)": [2.45, 2.51], "H2–Co(s)": [1.52]}, "own_bonds_Å": {"C1–C3": 1.52, "C3–C5": 1.54, "C3–C9": 1.54}, "bader_charge_e": -0.66, "bader_charges_e": {"C1": -0.74, "C3": 0.08, "C5": 0.01, "C9": 0.01}, "work_function_eV": {"clean": 5.0, "with_it": 4.27}, "d_band_centre_of_the_bonded_atoms_when_clean_eV": -0.72, "largest_move_of_a_slab_atom_Å": 0.18, "wavenumbers_cm-1": "302i 54 60 126 169 245 249 276 388 395 428 488 673 834 904 938 972 1057 1093 1145 1266 1278 1343 1364 1423 1433 1442 1449 2000 2922 2923 2939 2989 2992 3003 3007", "structure_Å": "C1 0.00 0.00 1.24; H2 -0.88 -1.09 1.44; C3 0.19 0.22 2.73; H4 0.89 1.07 2.84; C5 -1.14 0.62 3.40; H6 -0.98 0.81 4.47; H7 -1.57 1.52 2.94; H8 -1.88 -0.20 3.31; C9 0.80 -1.01 3.41; H10 0.98 -0.81 4.48; H11 1.76 -1.29 2.95; H12 0.12 -1.88 3.33; Al(s) 1.70 -1.22 -0.03; Al(s) -1.77 1.24 -0.04; Co(s) -0.81 -1.09 -0.08; Co(s) 0.68 1.03 -0.12"}}, "run_times": ["a search for a fragment's poses with the learned potential PET-MAD (76 atoms): 536 s on 16 vCPUs (AMD EPYC).", "a search for a step's saddles with the learned potential PET-MAD (76 atoms): 1,042 s on 16 vCPUs (AMD EPYC).", "rev-vdW-DF2 search for a saddle and its ends in our DFT code, with the learned potential PET-MAD choosing the steps (76 atoms): 459 s on 16 vCPUs (AMD EPYC).", "rev-vdW-DF2 relaxation of a slab in our DFT code (64 atoms): 17 s on 16 vCPUs (AMD EPYC).", "rev-vdW-DF2 single point on a slab in our DFT code, with a search for lower electronic states, 3 runs (64 to 76 atoms): 11 to 222 s each on 16 vCPUs (AMD EPYC).", "r²SCAN+rVV10 single point on a slab in our DFT code, with a search for lower electronic states, 2 runs (64 to 76 atoms): 66 to 92 s each on 16 vCPUs (AMD EPYC).", "optB88-vdW single point on a slab in our DFT code, with a search for lower electronic states, 2 runs (64 to 76 atoms): 23 to 45 s each on 16 vCPUs (AMD EPYC).", "RPBE single point on a slab in our DFT code, with a search for lower electronic states, 2 runs (64 to 76 atoms): 18 to 43 s each on 16 vCPUs (AMD EPYC).", "searches for saddles and their ends with a learned potential, and not DFT (76 atoms): 11 s on one shared H100.", "rev-vdW-DF2 force constants of an adsorbate by finite differences in our DFT code, 2 runs (76 atoms): 357 to 620 s each on 16 vCPUs (AMD EPYC)."]}